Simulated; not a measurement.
{"formula": "C12H11Fe2NO8S2", "space_group": "P-1", "property": "Mössbauer parameters", "of": {"nucleus": "57Fe"}, "method": {"name": "r²SCAN+rVV10", "program": "dft", "known_error": "In our tests its isomer shifts missed 37 measured ones by 0.07 mm/s on average, and its splittings were typically a quarter off, but far more in FeSi, FeP and FeSe and where d orbitals are nearly degenerate."}, "notes": ["The parameters are for atoms at rest. Velocities are for the γ ray of 14.41 keV. The splitting has the sign of eQVzz, for the excited level's tabulated quadrupole moment Q of +160 mb (Stone, IAEA, INDC(NDS)-0833, 2021). A site's number counts its element's sites in the structure's order.", "The isomer shift is against α-iron, at room temperature, from the density at the nucleus by a straight line that is fitted to the measured shifts of 37 sites.", "The remaining notes are on the crystal's structure and ground state.", "In a crystal of molecules, the gap in r²SCAN+rVV10 was typically 35 to 45% narrower than by G₀W₀ in our tests."], "values": {"sites": {"Fe1": {"isomer_shift_mm_per_s": -0.21, "quadrupole_splitting_mm_per_s": -0.71, "Vzz_1e21_V_per_m2": -4.17, "asymmetry": 0.38, "Vzz_axis": "at 13° to its shortest bond (to C)"}, "Fe2": {"isomer_shift_mm_per_s": -0.2, "quadrupole_splitting_mm_per_s": -0.59, "Vzz_1e21_V_per_m2": -3.54, "asymmetry": 0.17, "Vzz_axis": "at 22° to its shortest bond (to C)"}}, "mean_isomer_shift_mm_per_s": -0.2}, "structure": {"cell": {"a": 7.348, "b": 11.269, "c": 11.708, "alpha": 117.9, "beta": 89.24, "gamma": 102.2}, "sites": [["N", "2i", 0.2343, 0.3303, 0.1796], ["H", "2i", 0.0375, 0.6355, 0.8171], ["H", "2i", 0.0437, 0.5531, 0.1284], ["H", "2i", 0.0451, 0.1622, 0.0401], ["H", "2i", 0.1157, 0.4064, 0.0106], ["H", "2i", 0.1314, 0.5024, 0.3026], ["H", "2i", 0.2739, 0.1365, 0.0489], ["H", "2i", 0.3358, 0.3312, 0.8481], ["H", "2i", 0.3624, 0.2545, 0.949], ["H", "2i", 0.4276, 0.1837, 0.7877], ["H", "2i", 0.4374, 0.4891, 0.3167], ["H", "2i", 0.5128, 0.3355, 0.2169], ["Fe", "2i", 0.0791, 0.2239, 0.4083], ["Fe", "2i", 0.3351, 0.1, 0.3183], ["C", "2i", 0.0746, 0.6779, 0.5963], ["C", "2i", 0.0786, 0.917, 0.5906], ["C", "2i", 0.1084, 0.4213, 0.2012], ["C", "2i", 0.1391, 0.31, 0.5779], ["C", "2i", 0.1382, 0.4855, 0.1124], ["C", "2i", 0.1673, 0.1866, 0.1056], ["C", "2i", 0.2263, 0.9303, 0.2873], ["C", "2i", 0.3829, 0.6347, 0.0767], ["C", "2i", 0.3957, 0.3768, 0.2666], ["C", "2i", 0.4221, 0.2791, 0.8752], ["C", "2i", 0.4663, 0.1403, 0.4625], ["C", "2i", 0.5079, 0.0711, 0.2091], ["O", "2i", 0.148, 0.822, 0.2674], ["O", "2i", 0.1773, 0.0115, 0.5919], ["O", "2i", 0.179, 0.6157, 0.5982], ["O", "2i", 0.1838, 0.3693, 0.6873], ["O", "2i", 0.2829, 0.6296, 0.9923], ["O", "2i", 0.3292, 0.5642, 0.1421], ["O", "2i", 0.3788, 0.9438, 0.8619], ["O", "2i", 0.4485, 0.8277, 0.4421], ["S", "2i", 0.0894, 0.0854, 0.195], ["S", "2i", 0.3731, 0.3297, 0.4011]], "relaxed_in": "r²SCAN+rVV10", "starting_structure": "a measured one from the Crystallography Open Database"}, "ground_state": {"method": "r²SCAN+rVV10", "program": "dft", "energy_above_hull_meV_per_atom": 276, "magnetic_order": "none"}, "notes_on_the_results": {"notes": ["By Löwdin's projections, Fe1's d orbitals hold 6.91 electrons, and dxy + dx²−y² − (dxz + dyz)/2 − dz² is −0.14, with z along the axis of Vzz; Fe2's d orbitals hold 6.91 electrons, and dxy + dx²−y² − (dxz + dyz)/2 − dz² is −0.10, with z along the axis of Vzz. These counts move charge from anions to cations, so they compare only between sites with like neighbours, and to about 0.03 electron. A positive imbalance makes Vzz more positive, but uneven p orbitals, which aren't counted, often outweigh it.", "The remaining notes are on the crystal's structure and ground state.", "Its volume ends 5% smaller than in the measured structure from which it began. The calculation leaves out thermal and zero-point expansion."]}, "run_times": {"this_property": ["r²SCAN+rVV10 single point with electric field gradients (72 atoms, 60 k-points): 57 s on 16 vCPUs (Intel Xeon).", "r²SCAN+rVV10 single point (72 atoms, 60 k-points): 2.1 min on 16 vCPUs (Intel Xeon).", "Together these used 48 vCPU-minutes."]}}